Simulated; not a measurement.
{"formula": "C14H28Li4O20", "space_group": "P-1", "property": "electric field gradients and quadrupole couplings", "method": {"name": "r²SCAN+rVV10", "program": "dft", "known_error": "In our tests on 74 crystals, 83 quadrupole couplings of various elements lay typically 10% from the measured ones, and within 25% four times in five, though small ones can be far off."}, "notes": ["The gradients are for atoms at rest. Vzz is the tensor's principal value of largest size. A coupling is the size of eQVzz/h, for the isotope's tabulated quadrupole moment Q (Stone, IAEA, INDC(NDS)-0833, 2021). A site's number counts its element's sites in the structure's order.", "Our tests had no ²H. Where water or a CH₃, NH₃ or NH₄ group turns, a measured coupling is an average, and can be far smaller.", "The remaining notes are on the crystal's structure and ground state.", "The gap in r²SCAN+rVV10 is typically 20 to 30% too narrow, by our tests."], "caution": "Some of these results are doubtful; see the notes after them.", "structure": {"cell": {"a": 6.863, "b": 9.447, "c": 9.768, "alpha": 65.63, "beta": 84.7, "gamma": 82.44}, "sites": [["Li", "2i", 0.1155, 0.2393, 0.0496], ["Li", "2i", 0.2689, 0.0046, 0.3571], ["H", "2i", 0.0387, 0.9545, 0.2115], ["H", "2i", 0.1345, 0.1672, 0.5834], ["H", "2i", 0.1677, 0.5531, 0.0555], ["H", "2i", 0.204, 0.6585, 0.8882], ["H", "2i", 0.2107, 0.2591, 0.7819], ["H", "2i", 0.2403, 0.9522, 0.1184], ["H", "2i", 0.245, 0.4125, 0.8028], ["H", "2i", 0.2796, 0.0658, 0.7054], ["H", "2i", 0.307, 0.769, 0.0271], ["H", "2i", 0.4065, 0.5156, 0.237], ["H", "2i", 0.447, 0.6846, 0.3693], ["H", "2i", 0.4166, 0.8756, 0.6731], ["H", "2i", 0.5077, 0.794, 0.078], ["H", "2i", 0.5435, 0.1182, 0.169], ["C", "2i", 0.013, 0.5469, 0.5396], ["C", "2i", 0.1374, 0.4404, 0.3542], ["C", "2i", 0.1521, 0.316, 0.2952], ["C", "2i", 0.1859, 0.6261, 0.5069], ["C", "2i", 0.2508, 0.6957, 0.6056], ["C", "2i", 0.2937, 0.5287, 0.3174], ["C", "2i", 0.3172, 0.6226, 0.3928], ["O", "2i", 0.1303, 0.1795, 0.3913], ["O", "2i", 0.1571, 0.0107, 0.1696], ["O", "2i", 0.1576, 0.6647, 0.985], ["O", "2i", 0.1584, 0.1396, 0.6896], ["O", "2i", 0.1958, 0.3526, 0.1574], ["O", "2i", 0.2537, 0.297, 0.8528], ["O", "2i", 0.2491, 0.6094, 0.7448], ["O", "2i", 0.3155, 0.827, 0.5467], ["O", "2i", 0.3884, 0.8495, 0.024], ["O", "2i", 0.472, 0.9347, 0.7213]], "relaxed_in": "r²SCAN+rVV10", "starting_structure": "a measured one from the Crystallography Open Database"}, "values": {"sites": {"Li1": {"Vzz_1e21_V_per_m2": 0.076, "asymmetry": 0.03, "Vzz_axis": "at 67° to its shortest bond (to O)", "isotope": "7Li", "quadrupole_coupling_size_MHz": 0.073, "highest_NQR_line_MHz": 0.037}, "Li2": {"Vzz_1e21_V_per_m2": 0.09, "asymmetry": 0.72, "Vzz_axis": "at 49° to its shortest bond (to O)", "isotope": "7Li", "quadrupole_coupling_size_MHz": 0.087, "highest_NQR_line_MHz": 0.047}, "H1": {"Vzz_1e21_V_per_m2": 2.98, "asymmetry": 0.11, "isotope": "2H", "quadrupole_coupling_size_MHz": 0.206, "highest_NQR_line_MHz": 0.16}, "H2": {"Vzz_1e21_V_per_m2": 3.34, "asymmetry": 0.1, "isotope": "2H", "quadrupole_coupling_size_MHz": 0.231, "highest_NQR_line_MHz": 0.179}, "H3": {"Vzz_1e21_V_per_m2": 3.04, "asymmetry": 0.12, "isotope": "2H", "quadrupole_coupling_size_MHz": 0.21, "highest_NQR_line_MHz": 0.164}, "H4": {"Vzz_1e21_V_per_m2": 2.97, "asymmetry": 0.13, "isotope": "2H", "quadrupole_coupling_size_MHz": 0.205, "highest_NQR_line_MHz": 0.161}, "H5": {"Vzz_1e21_V_per_m2": 3.33, "asymmetry": 0.11, "isotope": "2H", "quadrupole_coupling_size_MHz": 0.23, "highest_NQR_line_MHz": 0.179}, "H6": {"Vzz_1e21_V_per_m2": 3.16, "asymmetry": 0.12, "isotope": "2H", "quadrupole_coupling_size_MHz": 0.218, "highest_NQR_line_MHz": 0.17}, "H7": {"Vzz_1e21_V_per_m2": 3.02, "asymmetry": 0.13, "isotope": "2H", "quadrupole_coupling_size_MHz": 0.209, "highest_NQR_line_MHz": 0.163}, "H8": {"Vzz_1e21_V_per_m2": 2.96, "asymmetry": 0.13, "isotope": "2H", "quadrupole_coupling_size_MHz": 0.205, "highest_NQR_line_MHz": 0.16}, "H9": {"Vzz_1e21_V_per_m2": 3.01, "asymmetry": 0.1, "isotope": "2H", "quadrupole_coupling_size_MHz": 0.208, "highest_NQR_line_MHz": 0.161}, "H10": {"Vzz_1e21_V_per_m2": 2.81, "asymmetry": 0.06, "isotope": "2H", "quadrupole_coupling_size_MHz": 0.194, "highest_NQR_line_MHz": 0.149}, "H11": {"Vzz_1e21_V_per_m2": 2.83, "asymmetry": 0.06, "isotope": "2H", "quadrupole_coupling_size_MHz": 0.196, "highest_NQR_line_MHz": 0.15}, "H12": {"Vzz_1e21_V_per_m2": 2.98, "asymmetry": 0.11, "isotope": "2H", "quadrupole_coupling_size_MHz": 0.206, "highest_NQR_line_MHz": 0.16}, "H13": {"Vzz_1e21_V_per_m2": 3.38, "asymmetry": 0.1, "isotope": "2H", "quadrupole_coupling_size_MHz": 0.234, "highest_NQR_line_MHz": 0.181}, "H14": {"Vzz_1e21_V_per_m2": 3.47, "asymmetry": 0.1, "isotope": "2H", "quadrupole_coupling_size_MHz": 0.24, "highest_NQR_line_MHz": 0.186}, "C1": {"Vzz_1e21_V_per_m2": 2.31, "asymmetry": 0.06}, "C2": {"Vzz_1e21_V_per_m2": 2.53, "asymmetry": 0.42}, "C3": {"Vzz_1e21_V_per_m2": 3.78, "asymmetry": 0.27}, "C4": {"Vzz_1e21_V_per_m2": 2.4, "asymmetry": 0.48}, "C5": {"Vzz_1e21_V_per_m2": 3.8, "asymmetry": 0.28}, "C6": {"Vzz_1e21_V_per_m2": 3.14, "asymmetry": 0.02}, "C7": {"Vzz_1e21_V_per_m2": 3.14, "asymmetry": 0.06}, "O1": {"Vzz_1e21_V_per_m2": -11.8, "asymmetry": 0.66, "isotope": "17O", "quadrupole_coupling_size_MHz": 7.32, "highest_NQR_line_MHz": 2.05}, "O2": {"Vzz_1e21_V_per_m2": -11.8, "asymmetry": 0.89, "isotope": "17O", "quadrupole_coupling_size_MHz": 7.32, "highest_NQR_line_MHz": 1.97}, "O3": {"Vzz_1e21_V_per_m2": -11.7, "asymmetry": 0.81, "isotope": "17O", "quadrupole_coupling_size_MHz": 7.24, "highest_NQR_line_MHz": 1.97}, "O4": {"Vzz_1e21_V_per_m2": -11.6, "asymmetry": 0.81, "isotope": "17O", "quadrupole_coupling_size_MHz": 7.2, "highest_NQR_line_MHz": 1.96}, "O5": {"Vzz_1e21_V_per_m2": -11.6, "asymmetry": 0.73, "isotope": "17O", "quadrupole_coupling_size_MHz": 7.19, "highest_NQR_line_MHz": 1.99}, "O6": {"Vzz_1e21_V_per_m2": -12.3, "asymmetry": 0.86, "isotope": "17O", "quadrupole_coupling_size_MHz": 7.59, "highest_NQR_line_MHz": 2.05}, "O7": {"Vzz_1e21_V_per_m2": -11.5, "asymmetry": 0.74, "isotope": "17O", "quadrupole_coupling_size_MHz": 7.12, "highest_NQR_line_MHz": 1.97}, "O8": {"Vzz_1e21_V_per_m2": -11.6, "asymmetry": 0.7, "isotope": "17O", "quadrupole_coupling_size_MHz": 7.18, "highest_NQR_line_MHz": 2.0}, "O9": {"Vzz_1e21_V_per_m2": 11.1, "asymmetry": 0.99, "isotope": "17O", "quadrupole_coupling_size_MHz": 6.87, "highest_NQR_line_MHz": 1.82}, "O10": {"Vzz_1e21_V_per_m2": -11.7, "asymmetry": 0.98, "isotope": "17O", "quadrupole_coupling_size_MHz": 7.27, "highest_NQR_line_MHz": 1.93}}}, "ground_state": {"method": "r²SCAN+rVV10", "program": "dft", "energy_above_hull_meV_per_atom": 72, "magnetic_order": "none"}, "notes_on_the_results": {"notes": ["Where the asymmetry is near 1, Vzz's sign and axis say little.", "The remaining notes are on the crystal's structure and ground state.", "Its volume ends 6% smaller than in the measured structure from which it began. The calculation leaves out thermal and zero-point expansion."]}, "run_times": {"this_property": ["r²SCAN+rVV10 single point with electric field gradients (66 atoms, 72 k-points): 36 s on 16 vCPUs (AMD EPYC)."]}}